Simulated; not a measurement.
{"formula": "La3Rh4Si4", "space_group": "Immm", "property": "Bader charges", "method": {"name": "r²SCAN, with Bader's analysis of the density", "program": "our DFT code", "known_error": "In our tests on over 100 crystals, our DFT code's and VASP's mean charges of an element differed by 0.01 e in the median, and by about 0.3 e at most, in perchlorates, where our DFT code's match a calculation with all the electrons."}, "notes": ["Sites are numbered by element in the order of the structure's list, and are given only where an element's atoms differ by 0.05 e or more.", "A Bader charge is not an oxidation state: in a salt it's usually smaller, and in an alloy it also counts how the atoms share the space.", "Our own script averages the atoms' charges, and gives any maximum of the density on a bond between two like atoms of a non-metal or metalloid to those atoms.", "Electrons between the atoms, as in an electride, count as an atom's unless the density has a maximum there."], "values": {"mean_charges_e": {"La": 1.56, "Rh": -1.09, "Si": -0.08}, "charges_of_unlike_sites_e": {"La1": 1.52, "La2": 1.58, "Rh1": -0.96, "Rh2": -1.22, "Si1": -0.53, "Si2": 0.37}, "mean_basin_volumes_Å3": {"La": 20.8, "Rh": 21.3, "Si": 16.9}}, "structure": {"cell": {"a": 4.147, "b": 4.194, "c": 24.775}, "sites": [["La", "2a", 0, 0, 0], ["La", "4j", 0.5, 0, 0.1442], ["Rh", "4i", 0, 0, 0.2494], ["Rh", "4j", 0.5, 0, 0.399], ["Si", "4i", 0, 0, 0.4515], ["Si", "4j", 0.5, 0, 0.2996]], "relaxed_in": "r²SCAN", "starting_structure": "a calculated one, made by putting other elements into a structure from the Materials Project or the Crystallography Open Database and relaxing it with the learned potential PET-OMat"}, "ground_state": {"method": "r²SCAN", "program": "our DFT code", "energy_above_hull_meV_per_atom": 12, "magnetic_order": "none"}, "run_times": {"this_property": ["Our DFT code, r²SCAN single point with Bader charges (11 atoms, 400 k-points): 51 s on 4 vCPUs (AMD EPYC)."]}}